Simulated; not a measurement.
{"formula": "K2Na3TlCl6", "space_group": "C2/m", "property": "electric field gradients and quadrupole couplings", "method": {"name": "r²SCAN+rVV10", "program": "dft", "known_error": "In our tests on 74 crystals, 83 quadrupole couplings of various elements lay typically 10% from the measured ones, and within 25% four times in five, though small ones can be far off."}, "notes": ["The gradients are for atoms at rest. Vzz is the tensor's principal value of largest size. A coupling is the size of eQVzz/h, for the isotope's tabulated quadrupole moment Q (Stone, IAEA, INDC(NDS)-0833, 2021). A site's number counts its element's sites in the structure's order.", "Spin–orbit coupling is left out, which can move the gradients at and beside Tl. In our tests it moved some heavy elements' by next to nothing, and Bi's in Bi₂Se₃ by over half.", "We haven't compared a gradient at Tl with measurement, so the known error doesn't cover it.", "The remaining notes are on the crystal's structure and ground state.", "Without spin–orbit coupling, the gap in r²SCAN+rVV10 of a halide of Tl or Pb is typically about 10% too narrow.", "With spin–orbit coupling a gap in r²SCAN+rVV10 is usually too narrow, so it needn't be nearer the real one than the gap without."], "structure": {"cell": {"a": 18.413, "b": 4.137, "c": 8.487, "beta": 105.29}, "sites": [["K", "4i", 0.3346, 0, 0.1709], ["Na", "2a", 0, 0, 0], ["Na", "4i", 0.3335, 0, 0.6705], ["Tl", "2c", 0, 0, 0.5], ["Cl", "4i", 0.1611, 0, 0.0959], ["Cl", "4i", 0.1751, 0, 0.5656], ["Cl", "4i", 0.4924, 0, 0.7736]], "relaxed_in": "r²SCAN+rVV10", "starting_structure": "a calculated one from the Alexandria database"}, "values": {"sites": {"K": {"Vzz_1e21_V_per_m2": -1.27, "asymmetry": 0.06, "isotope": "39K", "quadrupole_coupling_size_MHz": 1.85, "highest_NQR_line_MHz": 0.927}, "Na1": {"Vzz_1e21_V_per_m2": 0.27, "asymmetry": 0.74, "isotope": "23Na", "quadrupole_coupling_size_MHz": 0.683, "highest_NQR_line_MHz": 0.372}, "Na2": {"Vzz_1e21_V_per_m2": 0.24, "asymmetry": 0.49, "isotope": "23Na", "quadrupole_coupling_size_MHz": 0.608, "highest_NQR_line_MHz": 0.316}, "Tl": {"Vzz_1e21_V_per_m2": -5.01, "asymmetry": 0.34}, "Cl1": {"Vzz_1e21_V_per_m2": 0.091, "asymmetry": 0.53, "Vzz_axis": "at 47° to its shortest bond (to Na)", "isotope": "35Cl", "quadrupole_coupling_size_MHz": 0.18, "highest_NQR_line_MHz": 0.094}, "Cl2": {"Vzz_1e21_V_per_m2": 1.08, "asymmetry": 0.09, "Vzz_axis": "along its bonds to Na and Tl", "isotope": "35Cl", "quadrupole_coupling_size_MHz": 2.13, "highest_NQR_line_MHz": 1.07}, "Cl3": {"Vzz_1e21_V_per_m2": -0.98, "asymmetry": 0.25, "Vzz_axis": "towards a neighbouring Na", "isotope": "35Cl", "quadrupole_coupling_size_MHz": 1.95, "highest_NQR_line_MHz": 0.983}}}, "ground_state": {"method": "r²SCAN+rVV10", "program": "dft", "energy_above_hull_meV_per_atom": 25, "magnetic_order": "none"}, "notes_on_the_results": {"notes": ["By Löwdin's projections, Cl1's p orbital along the axis of Vzz holds 1.93 electrons, and the two across it 1.93 each on average; Cl2's p orbital along the axis of Vzz holds 1.87 electrons, and the two across it 1.93 each on average; Cl3's p orbital along the axis of Vzz holds 1.92 electrons, and the two across it 1.87 each on average. These counts move charge from anions to cations, so they compare only between sites with like neighbours, and to about 0.03 electron. In our tests an imbalance of under 0.2 electron followed the gradient poorly."]}, "run_times": {"this_property": ["r²SCAN+rVV10 single point with electric field gradients (12 atoms, 135 k-points): 11 s on 16 vCPUs (Intel Xeon).", "r²SCAN+rVV10 single point (12 atoms, 135 k-points): 11 s on 16 vCPUs (Intel Xeon).", "Together these used 5.9 vCPU-minutes."]}}